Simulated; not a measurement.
{"material": "amorphous Ta₂O₅", "defect": "Cu in place of Ta", "method": "These results are calculated by density functional theory, in the hybrid HSE06 unless a key names another functional. The film is modelled by 6 periodic cells, with no surface, which were chosen from 8 for a low energy and a wide gap. First the learned potential PET-MAD-S 1.6 quenched them from the melt at about 70 K/ps, with springs to keep hot anions from pairing. r²SCAN then aged each by keeping whichever of over 100 local disturbances lowered it, and r²SCAN+rVV10 relaxed it to zero stress. Plain r²SCAN then relaxed its atoms once more. Each site is a random Ta atom of a cell. The film only relaxes about the defect, and isn't melted or annealed with it, so an impurity that was there during growth may be bonded otherwise. Our plane-wave PAW DFT code relaxed each charge at fixed volume and spin, first in r²SCAN (500 eV) from distorted starts and from the neighbouring charges' structures, and then in HSE06 (450 eV) from the best of those, at Γ. Spin–orbit coupling and zero-point motion are left out. Charged cells have Kumagai and Oba's correction, and vertical levels that of Gake et al., both in our own code, with the film's dielectric constants from perturbation theory in r²SCAN, at Γ in one to three of its cells.", "known_error": "In our tests, mostly on vacancies, H and main-group guests in oxides and nitrides, a site's thermodynamic level in HSE06 moved by 0.05 eV in VASP at the same structures (root mean square), by 0.2 in a cell four times as large, and by 0.2 with 60% more starts, which moved a mean of six sites by 0.1. Most hardly moved, and a few by 1 eV or more. Those starts moved HSE06's vertical levels by 0.4 eV, and formation energies in both HSE06 and r²SCAN by 0.2, apart from two sites in Si₃N₄. Where we compared them, HSE06's gaps of such cells lay from about 1.5 eV under measured ones (SiO₂ and AlN) to about 1 over (Nb₂O₅), so whether a level near an edge is in a real film's gap isn't settled.", "check_against_measurements": "In HSE06, eleven vertical levels in amorphous oxides were 0.9 eV from measured absorption, photoemission and detrapping energies (root mean square), which misses our bar of 0.6, though an absorption also has the attraction that these leave out. The error in a change was 1.2 eV, against 2.1 for predicting none. HSE06's thermodynamic levels in two silicate glasses failed against redox potentials in melts: under 80% of pairs were in order, and changes were worse than predicting none. A melt compensates each charge and these cells don't, and the errors follow the defect's charge, by about 1 eV for each unit.", "definitions": "A level is the Fermi level at which two relaxed charges are equal in energy, whatever barrier lies between them. A vertical level keeps the atoms of its first charge, and has no attraction between electron and hole. Each method's edges are its own highest filled and lowest empty levels of the same cell with nothing added. They can be tail states, and they and the film's own traps can lie on the miscoordinated atoms that a fast quench leaves. U is the level at which a charge gains an electron less that at which it loses one. It is given only at sites where every carrier is on or beside the defect, and the spin on the Cu changes in both steps with no bond between anions made or broken, so its mean needn't be the difference of the mean levels. A carrier counts as spread if under about half of it lies in a sphere of 15 atoms' volume. So small a cell can't hold a shallow, hydrogen-like state. A state with no unpaired electron is spin-restricted. Each method has its own state of each charge, which is the lowest that it found, except that one with a spread carrier has to be 0.7 eV lower to count, and one with a carrier trapped elsewhere 0.5 eV. Charges that weren't tried can be lower, as the film itself can trap further carriers. A bond is any contact within 0.45 Å of the covalent radii's sum that no third atom bridges at over 80°. Formation energies have the Fermi level at the method's own valence edge, and exchange atoms with fcc Cu and bcc Ta. They leave out what the glass itself gained, where undoing the defect shows a gain. If the Cu held all the change, its formal valence would be the charge plus 5. An atom's spin or share is that in its Voronoi cell.", "charges_tried": ["0", "−1", "−2", "−3", "−4"], "site": "1 of 6", "place_angstrom": [2.12, 6.02, 9.21], "bonds_of_the_Ta_that_was_there_in_r2scan": "O at 1.87, O at 1.87, O at 1.92, O at 2.05, O at 2.13, O at 2.30 Å", "the_host_cells_atoms_by_number_of_bonds_in_r2scan": {"O": {"2": 53, "3": 22}, "Ta": {"5": 9, "6": 20, "7": 1}}, "structure_before_relaxing_made_from_the_r2scan_host": {"lattice_angstrom": [[11.413, -0.349, -0.217], [-0.349, 11.32, 0.13], [-0.217, 0.13, 11.125]], "positions_angstrom": {"O1": [8.39, 8.03, 9.64], "O2": [5.21, 3.06, 1.51], "O3": [7.69, 10.3, 8.72], "O4": [4.25, 1.83, 8.13], "O5": [6.27, 1.08, 4.28], "O6": [5.85, 6.81, 9.1], "O7": [4.13, 5.44, 6.31], "O8": [10.69, 1.02, 4.06], "O9": [8.63, 0.53, 6.04], "O10": [5.92, 9.08, 10.5], "O11": [3.2, 9.25, 10.87], "O12": [-0.06, 3.34, 7.17], "O13": [9.57, 10.36, 0.02], "O14": [6.86, 10.73, 1.04], "O15": [0.57, 10.47, 2.25], "O16": [1.5, 1.7, 1.94], "O17": [8.65, 8.27, 1.44], "O18": [6.28, 3.87, 9.94], "O19": [6.14, 5.51, 0.68], "O20": [3.11, 7.39, 8.04], "O21": [9.28, 5.94, 2.8], "O22": [1.87, -0.03, 10.65], "O23": [9.98, 3.54, 9.46], "O24": [7.25, 4.32, 3.04], "O25": [9.88, 3.52, 2.8], "O26": [8.43, 2.85, 4.96], "O27": [3.79, 1.83, 3.54], "O28": [4.26, 0.06, 5.82], "O29": [0.79, 9.4, 8.11], "O30": [2.76, 4.32, 2.14], "O31": [4.85, 0.27, 10.2], "O32": [7.99, 2.65, 7.74], "O33": [5.07, 8.6, 1.82], "O34": [8.62, 4.3, 0.26], "O35": [10.56, 4.83, 5.13], "O36": [10.38, 7.06, 7.51], "O37": [-0.1, 9.56, 10.89], "O38": [4.64, -0.11, 1.82], "O39": [7.36, 7.9, 7.12], "O40": [9.51, 7.58, 5.26], "O41": [2.03, 5.76, 4.74], "O42": [10.84, 8.05, 3.03], "O43": [1.51, 5.67, 7.2], "O44": [3.31, 2.27, -0.01], "O45": [3.38, 6.04, 10.67], "O46": [-0.06, 10.22, 5.11], "O47": [5.37, 9.81, 4.08], "O48": [7.79, 2.05, 1.37], "O49": [1.08, 4.5, 9.56], "O50": [0.58, 5.94, 2.25], "O51": [5.66, 3.14, 6.14], "O52": [4.26, 6.37, 3.05], "O53": [8.23, 5.36, 8.29], "O54": [10.3, 0.76, 1.53], "O55": [6.51, 0.71, 7.27], "O56": [1.75, 1.97, 8.68], "O57": [1.31, 8.18, 5.63], "O58": [0.87, 3.44, 4.14], "O59": [4.16, 7.89, 5.22], "O60": [0.0, 1.75, 10.65], "O61": [-0.08, 3.71, 1.16], "O62": [7.08, 7.5, 3.71], "O63": [2.76, 10.75, 8.67], "O64": [1.24, 7.51, 9.92], "O65": [10.34, 6.47, 0.13], "O66": [8.16, 1.45, 9.95], "O67": [2.15, 7.98, 2.87], "O68": [8.76, 9.84, 3.85], "O69": [7.89, 5.47, 5.55], "O70": [9.85, 9.88, 6.76], "O71": [5.2, 9.53, 7.87], "O72": [10.32, 0.97, 8.2], "O73": [2.59, 10.44, 4.03], "O74": [3.85, 4.58, 8.75], "O75": [2.52, 3.27, 6.22], "Ta76": [1.1, 9.34, 3.69], "Ta77": [3.37, 2.61, 1.91], "Ta78": [4.61, 0.02, 3.74], "Ta79": [1.64, 9.44, 9.86], "Ta80": [-0.04, 2.52, 2.77], "Ta81": [3.16, 1.22, 9.7], "Ta82": [8.88, 4.51, 4.22], "Ta83": [5.29, 7.96, 3.55], "Ta84": [5.01, 10.03, 0.52], "Ta85": [5.13, 5.49, 10.12], "Ta86": [-0.27, 8.85, 6.7], "Ta87": [9.63, 10.88, 5.09], "Ta88": [9.72, 8.22, -0.1], "Ta89": [4.08, 3.7, 7.03], "Ta90": [6.92, 3.82, 1.33], "Ta91": [2.92, 6.97, 6.23], "Ta92": [0.11, 2.85, 9.08], "Ta93": [0.8, 4.33, 5.88], "Ta94": [10.36, 4.92, 1.32], "Ta95": [4.39, 11.24, 7.65], "Ta96": [8.16, 3.8, 9.28], "Ta97": [2.38, 6.06, 2.94], "Ta98": [8.63, 6.63, 6.84], "Ta99": [8.56, 0.57, 0.56], "Ta100": [8.53, 0.69, 8.09], "Ta101": [6.61, 8.67, 8.83], "Ta102": [0.32, 0.05, 0.55], "Ta103": [9.0, 7.9, 3.32], "Ta104": [7.01, 1.89, 5.72], "Cu105": [2.12, 6.02, 9.21]}}, "gap_in_hse06_ev": 4.85, "gap_in_r2scan_ev": 3.75, "levels": [{"charges": "0/−1", "above_valence_edge_in_hse06_ev": 1.9, "below_conduction_edge_in_hse06_ev": 2.95, "above_valence_edge_in_r2scan_ev": 1.15, "notes_on_hse06": ["Here the spin changes on the atoms beside the Cu, and hardly on the Cu itself."]}, {"charges": "−1/−2", "above_valence_edge_in_hse06_ev": 2.09, "below_conduction_edge_in_hse06_ev": 2.76, "above_valence_edge_in_r2scan_ev": 0.87, "notes_on_hse06": ["Here neither charge is the lowest anywhere in the gap.", "Here the spin changes on the atoms beside the Cu, and hardly on the Cu itself."]}, {"charges": "−2/−3", "above_valence_edge_in_hse06_ev": 1.44, "below_conduction_edge_in_hse06_ev": 3.41, "above_valence_edge_in_r2scan_ev": 1.1, "notes_on_hse06": ["Here the spin changes on the atoms beside the Cu, and hardly on the Cu itself."]}, {"charges": "−3/−4", "above_valence_edge_in_hse06_ev": 3.97, "below_conduction_edge_in_hse06_ev": 0.88, "above_valence_edge_in_r2scan_ev": 3.02}, {"charges": "−1/−3", "above_valence_edge_in_hse06_ev": 1.77, "below_conduction_edge_in_hse06_ev": 3.09, "above_valence_edge_in_r2scan_ev": 0.98}, {"charges": "0/−3", "above_valence_edge_in_hse06_ev": 1.81, "below_conduction_edge_in_hse06_ev": 3.04, "above_valence_edge_in_r2scan_ev": 1.04}], "vertical_levels": [{"from_charge": "0", "to_charge": "−1", "above_valence_edge_in_hse06_ev": 3.79, "below_conduction_edge_in_hse06_ev": 1.06}, {"from_charge": "−1", "to_charge": "0", "above_valence_edge_in_hse06_ev": 0.07, "below_conduction_edge_in_hse06_ev": 4.78}, {"from_charge": "−1", "to_charge": "−2", "above_valence_edge_in_hse06_ev": 4.84, "below_conduction_edge_in_hse06_ev": 0.01}, {"from_charge": "−2", "to_charge": "−3", "above_valence_edge_in_hse06_ev": 3.09, "below_conduction_edge_in_hse06_ev": 1.77}, {"from_charge": "−3", "to_charge": "−2", "above_valence_edge_in_hse06_ev": 0.4, "below_conduction_edge_in_hse06_ev": 4.45}, {"from_charge": "−3", "to_charge": "−4", "above_valence_edge_in_hse06_ev": 4.79, "below_conduction_edge_in_hse06_ev": 0.06}, {"from_charge": "−4", "to_charge": "−3", "above_valence_edge_in_hse06_ev": 2.87, "below_conduction_edge_in_hse06_ev": 1.99}], "states_in_hse06": [{"charge": "0", "unpaired_electrons": 2, "carriers": "on or beside the defect", "lowest_of_the_charges_tried_at_fermi_levels": "below 1.81 eV", "formation_energy_in_r2scan_ev": 11.29, "bonds_of_the_added_Cu": "O at 1.81, O at 1.96, O at 1.98, O at 2.08 Å", "new_bonds_between_anions": ["O45–O64 at 1.29 Å"], "atoms_with_most_spin": [{"atom": "Cu105", "spin": 0.72}, {"atom": "O64", "spin": 0.63, "from_the_added_atom_angstrom": 2.9, "bonds": "O at 1.29, Ta at 2.44 Å"}, {"atom": "O45", "spin": 0.4, "from_the_added_atom_angstrom": 2.1, "bonds": "O at 1.29, Cu at 2.08, Ta at 2.22 Å"}], "other_minima": [{"uncorrected_energy_over_this_in_hse06_ev": 0.39, "unpaired_electrons": 2}], "unpaired_electrons_tried_in_either_method": [0, 2, 4], "starts": {"HSE06": 2, "r²SCAN": 36}, "largest_force_ev_per_angstrom": 0.027, "relaxed_positions_of_atoms_that_moved_over_0.15_angstrom": {"O7": [3.97, 5.56, 6.79], "O8": [10.54, 1.05, 3.99], "O13": [10.29, 10.05, -0.24], "O15": [0.73, 10.31, 2.11], "O17": [9.05, 8.25, 1.33], "O18": [6.37, 4.01, 9.99], "O19": [5.88, 5.53, 0.71], "O20": [2.53, 7.74, 8.29], "O22": [1.75, -0.26, 10.46], "O29": [0.64, 9.68, 8.04], "O37": [0.35, 8.55, 10.43], "O42": [10.9, 8.02, 3.18], "O43": [1.31, 5.8, 7.08], "O44": [3.2, 1.96, 0.07], "O45": [3.06, 6.09, 10.64], "O48": [7.59, 2.07, 1.45], "O54": [10.24, 0.69, 1.39], "O60": [0.17, 1.85, 10.66], "O64": [2.5, 6.62, 11.68], "O65": [10.4, 6.23, 0.03], "O70": [9.69, 9.89, 6.68], "O74": [3.94, 4.33, 9.01], "Ta79": [1.85, 9.21, 9.54], "Ta81": [3.06, 1.07, 9.65], "Ta88": [10.05, 8.07, -0.29], "Ta89": [4.04, 3.67, 7.2], "Ta91": [2.8, 7.03, 6.34], "Ta99": [8.46, 0.73, 0.63], "Ta102": [0.53, 0.21, 0.58], "Cu105": [1.85, 6.01, 8.95]}}, {"charge": "−1", "unpaired_electrons": 1, "carriers": "on or beside the defect", "formation_energy_in_r2scan_ev": 12.44, "correction_included_in_hse06_ev": 0.22, "bonds_of_the_added_Cu": "O at 1.85, O at 1.93, O at 2.00, O at 2.11, O at 2.27 Å", "new_bonds_between_anions": ["O37–O64 at 1.44 Å"], "atoms_with_most_spin": [{"atom": "Cu105", "spin": 0.75}], "other_minima": [{"uncorrected_energy_over_this_in_hse06_ev": 0.09, "unpaired_electrons": 1}, {"uncorrected_energy_over_this_in_hse06_ev": 0.77, "unpaired_electrons": 3}, {"uncorrected_energy_over_this_in_hse06_ev": 0.83, "unpaired_electrons": 1}, {"uncorrected_energy_over_this_in_hse06_ev": 1.02, "unpaired_electrons": 1}, {"uncorrected_energy_over_this_in_hse06_ev": 1.17, "unpaired_electrons": 3}], "unpaired_electrons_tried_in_either_method": [1, 3], "starts": {"HSE06": 8, "r²SCAN": 31}, "largest_force_ev_per_angstrom": 0.013, "relaxed_positions_of_atoms_that_moved_over_0.15_angstrom": {"O2": [5.15, 3.14, 1.38], "O7": [3.99, 5.55, 6.76], "O13": [10.24, 10.05, -0.13], "O15": [0.78, 10.35, 2.12], "O18": [6.47, 3.91, 10.14], "O20": [2.68, 7.82, 8.19], "O22": [1.74, -0.27, 10.44], "O24": [7.27, 4.42, 2.92], "O29": [0.62, 9.58, 8.14], "O37": [0.24, 8.69, 10.71], "O43": [1.33, 5.82, 7.12], "O44": [3.21, 1.95, 0.03], "O45": [3.33, 6.14, 10.39], "O48": [7.61, 2.08, 1.43], "O49": [1.26, 4.36, 9.47], "O56": [1.72, 1.81, 8.6], "O60": [0.15, 1.85, 10.67], "O63": [2.87, 10.65, 8.58], "O64": [0.99, 7.55, 10.27], "O74": [4.26, 4.14, 8.93], "O75": [2.48, 3.38, 6.33], "Ta79": [1.88, 9.19, 9.63], "Ta81": [3.07, 1.05, 9.61], "Ta85": [5.0, 5.56, 10.05], "Ta90": [6.88, 3.98, 1.18], "Ta91": [2.82, 7.06, 6.4], "Ta92": [0.21, 2.96, 9.07], "Ta99": [8.5, 0.75, 0.63], "Ta102": [0.55, 0.22, 0.6], "Cu105": [2.02, 5.98, 8.99]}}, {"charge": "−2", "unpaired_electrons": 2, "carriers": "on or beside the defect", "formation_energy_in_r2scan_ev": 13.31, "correction_included_in_hse06_ev": 0.49, "bonds_of_the_added_Cu": "O at 1.77, O at 1.80, O at 1.88 Å", "atoms_with_most_spin": [{"atom": "O49", "spin": 0.84, "from_the_added_atom_angstrom": 1.8, "bonds": "Cu at 1.80, Ta at 2.04 Å"}, {"atom": "Cu105", "spin": 0.81}, {"atom": "O45", "spin": 0.1, "from_the_added_atom_angstrom": 1.9, "bonds": "Ta at 1.81, Cu at 1.88 Å"}, {"atom": "O64", "spin": 0.1, "from_the_added_atom_angstrom": 1.8, "bonds": "Cu at 1.77, Ta at 1.81 Å"}], "other_minima": [{"uncorrected_energy_over_this_in_hse06_ev": 0.08, "unpaired_electrons": 2}, {"uncorrected_energy_over_this_in_hse06_ev": 0.29, "unpaired_electrons": 0}, {"uncorrected_energy_over_this_in_hse06_ev": 2.41, "unpaired_electrons": 2, "carriers": "some trapped elsewhere in the film"}], "unpaired_electrons_tried_in_either_method": [0, 2], "starts": {"HSE06": 4, "r²SCAN": 25}, "largest_force_ev_per_angstrom": 0.058, "relaxed_positions_of_atoms_that_moved_over_0.15_angstrom": {"O6": [5.68, 6.82, 9.07], "O7": [4.01, 5.58, 6.82], "O16": [1.6, 1.79, 2.08], "O18": [6.52, 3.84, 10.11], "O20": [2.74, 8.09, 8.04], "O22": [1.87, -0.18, 10.53], "O23": [10.14, 3.52, 9.39], "O24": [7.34, 4.33, 2.91], "O29": [0.56, 9.62, 8.15], "O34": [8.81, 4.29, 0.24], "O43": [1.35, 5.82, 7.08], "O44": [3.28, 2.11, 0.05], "O45": [3.39, 5.92, 10.76], "O49": [1.25, 4.11, 9.66], "O59": [4.06, 7.79, 5.3], "O60": [-0.01, 1.59, 10.6], "O64": [1.26, 7.52, 10.11], "O70": [9.66, 9.86, 6.67], "O72": [10.3, 0.82, 8.09], "O74": [4.21, 4.13, 9.0], "O75": [2.53, 3.39, 6.33], "Ta79": [1.78, 9.2, 9.66], "Ta91": [2.76, 7.1, 6.5], "Ta92": [0.06, 2.6, 8.96], "Ta102": [0.35, -0.15, 0.43], "Cu105": [1.73, 5.83, 9.88]}}, {"charge": "−3", "unpaired_electrons": 1, "carriers": "on or beside the defect", "lowest_of_the_charges_tried_at_fermi_levels": "above 1.81 eV and below 3.97 eV", "formation_energy_in_r2scan_ev": 14.41, "correction_included_in_hse06_ev": 0.9, "bonds_of_the_added_Cu": "O at 1.79, O at 1.79, O at 1.88 Å", "atoms_with_most_spin": [{"atom": "Cu105", "spin": 0.76}], "unpaired_electrons_tried_in_either_method": [1], "starts": {"HSE06": 2, "r²SCAN": 14}, "largest_force_ev_per_angstrom": 0.03, "relaxed_positions_of_atoms_that_moved_over_0.15_angstrom": {"O2": [5.24, 3.12, 1.37], "O6": [5.71, 6.84, 9.07], "O7": [4.0, 5.57, 6.8], "O16": [1.61, 1.8, 2.12], "O18": [6.52, 3.83, 10.14], "O20": [2.75, 8.05, 8.05], "O22": [1.89, -0.27, 10.56], "O23": [10.05, 3.39, 9.46], "O27": [3.93, 1.91, 3.48], "O29": [0.59, 9.57, 8.15], "O34": [8.81, 4.3, 0.28], "O37": [-0.21, 9.47, 10.77], "O43": [1.33, 5.84, 7.04], "O44": [3.24, 2.08, 0.02], "O45": [3.45, 5.94, 10.79], "O49": [1.31, 4.09, 9.58], "O56": [1.71, 1.62, 8.58], "O59": [4.06, 7.79, 5.28], "O60": [0.08, 1.6, 10.65], "O63": [2.88, 10.65, 8.61], "O64": [1.28, 7.5, 10.17], "O70": [9.7, 9.86, 6.68], "O73": [2.51, 10.57, 3.99], "O74": [4.28, 4.16, 8.99], "O75": [2.51, 3.39, 6.37], "Ta79": [1.8, 9.14, 9.67], "Ta81": [3.12, 1.05, 9.7], "Ta89": [4.11, 3.73, 7.18], "Ta91": [2.76, 7.08, 6.49], "Ta92": [0.23, 2.73, 9.04], "Ta102": [0.33, -0.16, 0.4], "Cu105": [1.76, 5.77, 10.0]}}, {"charge": "−4", "unpaired_electrons": 0, "carriers": "on or beside the defect", "lowest_of_the_charges_tried_at_fermi_levels": "above 3.97 eV", "formation_energy_in_r2scan_ev": 17.43, "correction_included_in_hse06_ev": 1.52, "bonds_of_the_added_Cu": "O at 1.79, O at 1.80, O at 2.29 Å", "unpaired_electrons_tried_in_either_method": [0, 2], "starts": {"HSE06": 1, "r²SCAN": 11}, "largest_force_ev_per_angstrom": 0.041, "relaxed_positions_of_atoms_that_moved_over_0.15_angstrom": {"O1": [8.31, 7.9, 9.61], "O2": [5.24, 3.16, 1.35], "O6": [5.64, 6.9, 9.09], "O7": [4.02, 5.57, 6.79], "O11": [3.36, 9.19, 10.85], "O16": [1.63, 1.79, 2.14], "O18": [6.54, 3.78, 10.17], "O19": [6.43, 5.57, 0.63], "O20": [2.76, 8.04, 8.04], "O22": [1.89, -0.32, 10.57], "O23": [10.04, 3.33, 9.44], "O27": [3.96, 1.93, 3.48], "O29": [0.6, 9.53, 8.14], "O34": [8.85, 4.27, 0.27], "O37": [-0.28, 9.47, 10.75], "O43": [1.32, 5.85, 6.99], "O44": [3.23, 2.05, 0.03], "O45": [3.58, 6.0, 11.01], "O47": [5.29, 9.84, 4.21], "O49": [1.31, 4.01, 9.57], "O56": [1.7, 1.55, 8.56], "O60": [0.09, 1.56, 10.65], "O63": [2.9, 10.66, 8.6], "O64": [1.3, 7.51, 10.24], "O70": [9.7, 9.84, 6.68], "O72": [10.3, 0.79, 8.16], "O73": [2.52, 10.57, 3.99], "O74": [4.26, 4.21, 9.02], "O75": [2.52, 3.4, 6.4], "Ta79": [1.83, 9.09, 9.66], "Ta81": [3.09, 1.02, 9.7], "Ta89": [4.11, 3.74, 7.23], "Ta90": [7.01, 3.83, 1.19], "Ta91": [2.77, 7.07, 6.48], "Ta92": [0.23, 2.71, 9.02], "Ta102": [0.32, -0.19, 0.39], "Cu105": [1.5, 5.73, 10.06]}}]}